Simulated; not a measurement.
{"formula": "Cs2SrPu2O7", "space_group": "Aem2", "property": "Bader charges", "method": {"name": "r²SCAN+U (U = 1 eV on Pu), with Bader's analysis of the density", "program": "our DFT code", "known_error": "In our tests on over 100 crystals, our DFT code's and VASP's mean charges of an element differed by 0.01 e in the median, and by about 0.3 e at most, in perchlorates, where our DFT code's match a calculation with all the electrons."}, "notes": ["Sites are numbered by element in the order of the structure's list, and are given only where an element's atoms differ by 0.05 e or more.", "A Bader charge is not an oxidation state: in a salt it's usually smaller, and in an alloy it also counts how the atoms share the space.", "Our own script averages the atoms' charges, and gives any maximum of the density on a bond between two like atoms of a non-metal or metalloid to those atoms.", "The values leave out spin–orbit coupling.", "The remaining notes are on the crystal's structure and ground state.", "An order of f orbitals can distort a crystal far more here than it really does.", "With spin–orbit coupling a gap in r²SCAN+U is usually too narrow, so it needn't be nearer the real one than the gap without.", "r²SCAN+U can choose the wrong magnetic order, or give one to a crystal that really has none."], "caution": "The crystal's structure or ground state is in some doubt; see the notes after the results.", "structure": {"cell": {"a": 6.07, "b": 23.788, "c": 6.104}, "sites": [["Cs", "8d", 0.2426, 0.0571, 0], ["Sr", "4c", 0.2546, 0.25, 0.0314], ["Pu", "8d", 0.2477, 0.1614, 0.5021], ["O", "4c", 0.1853, 0.25, 0.4852], ["O", "8d", 0.041, 0.1604, 0.2087], ["O", "8d", 0.2752, 0.0787, 0.5047], ["O", "8d", 0.4726, 0.1792, 0.7797]], "relaxed_in": "r²SCAN+U (U = 1 eV on Pu)", "starting_structure": "a calculated one from the Alexandria database"}, "values": {"mean_charges_e": {"Cs": 0.84, "Sr": 1.64, "Pu": 2.58, "O": -1.21}, "charges_of_unlike_sites_e": {"O1": -1.19, "O2": -1.23, "O3": -1.15, "O4": -1.26}, "mean_basin_volumes_Å3": {"Cs": 33.8, "Sr": 17.0, "Pu": 14.8, "O": 15.1}}, "ground_state": {"method": "r²SCAN+U", "program": "our DFT code", "energy_above_hull_meV_per_atom": 21, "magnetic_order": "antiferromagnetic"}, "notes_on_the_results": {"notes": ["The remaining notes are on the crystal's structure and ground state.", "The crystal's relaxation began in space group I4/mmm with 12 atoms in the primitive cell, and didn't keep that symmetry.", "The ground state's moments on plutonium are the spins alone, without the orbital moments that spin–orbit coupling brings. The real moments on plutonium, and their order, may be quite different, or they may vanish."]}, "run_times": {"this_property": ["Our DFT code, r²SCAN+U single point with Bader charges (48 atoms, 48 k-points, spin-polarised): 9.6 min on 16 vCPUs (Intel Xeon)."]}}